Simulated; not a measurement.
{"formula": "BaSrCuGe2Si", "space_group": "Fmmm", "property": "relaxed structure and formation energy", "method": {"name": "r²SCAN", "program": "dft", "known_error": "On alloys and other crystals with few anions or none in our tests, it missed measured formation enthalpies by 0.05 eV per atom and volumes by 1.5% on average. Its competing phases and elements may have used any of our builds. Put on one zero, their energies agreed within 0.13 meV per atom in nine of ten, but about one magnetic run in fifty ended in another state."}, "notes": ["A learned potential took the relaxation's first steps, and DFT finished it. No distortion of lower symmetry was looked for, except any that an order of spins or orbitals brings, so the crystal may be unstable against one.", "The hull is built from a list of measured and predicted phases of these elements, in the same method. Most of those were relaxed by a learned potential and then loosely by DFT, which in a few left the potential's cell as it was.", "In our tests the cohesive energies of 22 transition metals missed by 0.4 eV per atom on average, and a compound carries its elements' errors in proportion.", "The states at the Fermi level are averaged over about 0.1 eV.", "Our list of phases has no other structure of this formula, so none was compared."], "values": {"formation_energy_eV_per_atom": -0.556, "energy_above_hull_meV_per_atom": 31, "cohesive_energy_eV_per_atom": 3.92, "band_gap_eV": 0.0, "states_at_fermi_level_per_eV_per_atom": 0.15, "unenhanced_sommerfeld_coefficient_mJ_per_K2_per_mol_of_atoms": 0.35, "density_g_per_cm3": 5.14, "volume_Å3_per_atom": 24.88, "magnetic_order": "none", "dimensions_of_bonding": 3, "is_polar": false, "nearest_neighbours_Å": {"Cu–Si": 2.4, "Cu–Ge": 2.42, "Sr–Si": 3.39, "Ba–Cu": 3.4}, "neighbours": {"Ba": "4 Cu at 3.40 Å, 4 Si at 3.43 Å, 4 Ge at 3.43 Å and 2 Ba at 4.20 Å", "Sr": "2 Si at 3.39 Å, 8 Ge (4 at 3.41 and 4 at 3.46 Å), 2 Cu at 3.54 Å and 2 Sr at 4.20 Å", "Cu": "1 Si at 2.40 Å, 2 Ge at 2.42 Å, 4 Ba at 3.40 Å and 2 Sr at 3.54 Å", "Ge": "1 Cu at 2.42 Å, 1 Si at 2.46 Å, 1 Ge at 2.49 Å, 4 Sr (2 at 3.41 and 2 at 3.46 Å) and 2 Ba at 3.43 Å", "Si": "1 Cu at 2.40 Å, 2 Ge at 2.46 Å, 2 Sr at 3.39 Å and 4 Ba at 3.43 Å"}, "lowest_mixture_of_other_formulas": [{"formula": "Ba2CuGe3", "space_group": "Fmmm", "share_of_atoms": 0.5, "formation_energy_eV_per_atom": -0.602, "structure_is_from": "OQMD"}, {"formula": "Sr2CuSi3", "space_group": "Fmmm", "share_of_atoms": 0.333, "formation_energy_eV_per_atom": -0.549, "structure_is_from": "OQMD"}, {"formula": "Sr2CuGe3", "space_group": "Fmmm", "share_of_atoms": 0.167, "formation_energy_eV_per_atom": -0.617, "structure_is_from": "Alexandria"}], "energy_above_that_mixture_meV_per_atom": 31}, "structure": {"cell": {"a": 8.395, "b": 9.667, "c": 14.715}, "sites": [["Ba", "8f", 0.25, 0.25, 0.25], ["Sr", "8h", 0, 0.2427, 0], ["Cu", "8i", 0, 0, 0.3288], ["Ge", "16n", 0.2444, 0, 0.4156], ["Si", "8i", 0, 0, 0.1659]], "relaxed_in": "r²SCAN", "before_relaxation": {"source": "a calculated one from the Open Quantum Materials Database", "space_group": "Fmmm", "cell": {"a": 8.48, "b": 9.619, "c": 14.815}, "sites": [["Ba", "8f", 0.25, 0.25, 0.25], ["Sr", "8h", 0, 0.2423, 0], ["Cu", "8i", 0, 0, 0.3312], ["Ge", "16n", 0.2465, 0, 0.4155], ["Si", "8i", 0, 0, 0.1675]]}}, "notes_on_the_results": {"notes": ["The formation energy is relative to bcc Ba, fcc Sr (ferromagnetic in r²SCAN, unlike the real metal; the moments lower that metal by about 8 meV per Sr atom), fcc Cu, diamond Ge and diamond Si.", "No moments survive from a start with parallel spins.", "It has no gap, as the valence and conduction bands overlap, by at least 0.47 eV."]}, "run_times": {"relaxation_and_ground_state": ["The learned potential PET-MAD, first guess at the structure, which DFT may not use (12 atoms): 14 s on 4 vCPUs (AMD EPYC).", "r²SCAN single point, 4 runs (12 atoms): from 11 s (128 k-points, light settings) to 24 s (288 k-points) on 4 vCPUs (AMD EPYC), summing to 64 s.", "r²SCAN relaxation (12 atoms, 147 k-points, 5 steps): 12 s on 16 vCPUs (AMD EPYC).", "r²SCAN single point with band energies, 2 runs (12 atoms, 144 k-points): 14 s (bands at 137 k-points) and 19 s (bands at 418 k-points) on 16 vCPUs (AMD EPYC).", "r²SCAN single point with band energies, 2 runs (12 atoms, 144 k-points): 16 s (bands at 17 k-points) and 20 s (bands at 21 k-points) on 4 vCPUs (AMD EPYC).", "Together these used 20 vCPU-minutes."]}}